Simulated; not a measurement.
{"formula": "Ba2AgP", "space_group": "R3m", "property": "refractive index and optical absorption", "method": {"name": "r²SCAN+rVV10 by independent particles, moved to HSE06's gap, without excitons, local fields, phonons or spin–orbit coupling", "program": "dft", "known_error": "In our tests on 54 crystals with direct gaps over 1.2 eV, it missed the refractive index measured below the gap by 3% on average, while Abbe numbers were about a quarter too high, and absorption near the edge was often only half the measured."}, "notes": ["The onsets share the error of HSE06's gap. In our tests on 80 compounds of Cu or Ag, HSE06 missed the measured gap by 0.35 eV on average, and was usually too narrow.", "Coordinates of k are in the reciprocal axes of the conventional cell."], "caution": "Some of these results are doubtful; see the notes after them.", "structure": {"cell": {"a": 4.633, "c": 24.242}, "sites": [["Ba", "3a", 0, 0, 0], ["Ba", "3a", 0, 0, 0.1932], ["Ag", "3a", 0, 0, 0.4318], ["P", "3a", 0, 0, 0.5958]], "relaxed_in": "r²SCAN+rVV10", "starting_structure": "a calculated one from the Alexandria database"}, "values": {"refractive_index_at_long_wavelengths": 3.06, "electronic_permittivity": 9.36, "refractive_index_at_589_nm": 3.67, "refractive_index_at_589_nm_by_polarisation": {"across c": 3.36, "along c": 4.22}, "birefringence_at_long_wavelengths": 0.102, "birefringence_at_589_nm": 0.868, "abbe_number": null, "onset_of_direct_absorption_at_1_per_μm_eV": 1.46, "onset_above_band_gap_eV": 0.28, "onset_of_direct_absorption_at_10_per_μm_eV": 1.59, "direct_absorption_at_589_nm_per_μm": 19, "efficiency_of_an_ideal_solar_cell_0.5_μm_thick_by_direct_absorption_percent": 24.7}, "ground_state": {"method": "r²SCAN+rVV10", "program": "dft", "energy_above_hull_meV_per_atom": 136, "magnetic_order": "none"}, "notes_on_the_results": {"notes": ["Every transition is moved up by 0.31 eV, which makes the least direct gap 1.43 eV, as in HSE06. The band gap in HSE06 is 1.18 eV, and without phonons nothing is absorbed between the two.", "The transition across r²SCAN+rVV10's least direct gap, at the zone-boundary point k = (0, 0.5, 1), is weak: its Kane energy 2|p|²/m is 0.40 eV, as a mean over polarisations (0.59 across c and 0.00 along c). The first transition at that point whose mean Kane energy is 1 eV or more lies 0.54 eV higher.", "Some polarisation reaches 1 per μm at 1.44 eV, and at 1.54 eV all of them do, a spread of 0.10 eV. By axis, it is first reached at 1.44 eV across c and 1.54 eV along c.", "Up to 8 eV, the mean ε₂, smoothed by 0.1 eV, has peaks of 9.3 at 1.7 eV, 16 at 2.6 eV and 4.7 at 6.8 eV.", "Light of 589 nm lies above the direct gap, so the index there is the real part of a complex one, which we haven't tested and which can change fast with the wavelength. The mean index rises by 0.2362 from 656 to 486 nm, for an Abbe number of 11.4, which doesn't count, since the crystal absorbs at or near those wavelengths.", "Sunlight (AM1.5G) offers 41.0 mA/cm² above the band gap of 1.18 eV, of which a film 500 nm thick on a mirror, with no reflection at its front, absorbs 30.6 by direct transitions. With only the radiative loss of a perfect absorber with that gap, a film's efficiency would be 24.7%.", "The remaining notes are on the crystal's structure and ground state.", "At its size, the gap in r²SCAN+rVV10 is typically 20 to 40% too narrow, by our tests, and can be under half the real one."]}, "run_times": {"this_property": ["HSE06 single point with band energies (4 atoms, 108 k-points, bands at 6 k-points): 47 s on 16 vCPUs (Intel Xeon).", "r²SCAN+rVV10 single point with independent-particle optics (4 atoms, 256 k-points, 58 bands, k·p interpolation between the k-points): 68 s on 4 vCPUs (Intel Xeon).", "r²SCAN+rVV10 single point with independent-particle optics (4 atoms, 256 k-points, 1 k-point for the optics, 18 empty bands): 45 s on 4 vCPUs (Intel Xeon).", "Together these used 20 vCPU-minutes."]}}